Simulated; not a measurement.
{"formula": "LaNiGa", "space_group": "P2_1/c", "property": "surface energy and work function", "of": {"face": "(0 1 0)", "termination": "Ni, with LaGa at 0.18 Å beneath it as cut"}, "method": {"name": "r²SCAN on a slab", "program": "dft", "known_error": "In our r²SCAN tests, work functions were 0.2 eV too low on average and up to 0.7 (37 faces of 16 crystals), and five elements' mean surface energies within 21% of measurement; compounds' are untested."}, "notes": ["The slab has no spin, so any moment that Ni would take up at the face is left out.", "The surface stress is rough: in our test on one face of a metal, it went from 0.8 to 1.9 N/m with the mesh and the thickness.", "The cut breaks 15.4 La–Ga (3.32 to 3.45 Å), 10.2 La–La (3.46 to 3.94 Å), 10.2 La–Ni (3.31 to 3.32 Å), 5.1 Ni–Ga (2.42 Å) and 2.6 Ni–Ni (2.58 Å) bonds per nm², for the two new faces together.", "The slab is bare and stoichiometric. A learned potential (PET-OMat) chose its cut and starting positions, from which r²SCAN relaxed it. A reconstruction may have been missed, and no other thickness was tried."], "caution": "The crystal's structure or ground state is in some doubt; see the notes after the results.", "values": {"surface_energy_J_per_m2": 1.15, "work_function_eV": 3.39, "tensile_surface_stress_averaged_over_directions_N_per_m": 0.3, "outer_atoms_move_out_from_slab_middle_A": {"Ni": -0.27}}, "structure": {"cell": {"a": 5.987, "b": 6.379, "c": 7.963, "beta": 124.98}, "sites": [["La", "4e", 0.2043, 0.1395, 0.4104], ["Ni", "4e", 0.3672, 0.6087, 0.3338], ["Ga", "4e", 0.2749, 0.6334, 0.5879]], "relaxed_in": "r²SCAN", "starting_structure": "a calculated one from the Materials Project", "slab": {"atoms": 24, "thickness_A": 12.8, "surface_cell": {"a": 5.99, "b": 6.68, "gamma": 102.3}}}, "ground_state": {"method": "r²SCAN", "program": "dft", "energy_above_hull_meV_per_atom": 0, "magnetic_order": "none"}, "notes_on_the_results": {"notes": ["The remaining notes are on the crystal's structure and ground state.", "Learned potentials relaxed some other structures of this formula and put them higher, and DFT didn't calculate them, so one may still be lower."]}, "run_times": {"this_property": ["The learned potential PET-OMat, first guess at the structure, which DFT may not use (12 atoms): 11 s on 4 vCPUs (AMD EPYC).", "The learned potential PET-OMat, screening and relaxations of candidate slabs, 3 runs (at most 112 atoms): from 62 s (1 face) to 3.8 min (14 faces) on 16 vCPUs, summing to 5.9 min.", "r²SCAN relaxation in a fixed cell (36 atoms, 30 k-points, cell with vacuum, 6 steps): 75 s on 16 vCPUs (AMD EPYC).", "r²SCAN single point (36 atoms, 63 k-points, cell with vacuum): 2.2 min on 4 vCPUs (Intel Xeon 6975P-C).", "r²SCAN single point (12 atoms, 882 k-points): 43 s on 16 vCPUs (AMD EPYC).", "r²SCAN relaxation in a fixed cell, 3 runs (24 atoms, 42 k-points, cell with vacuum, 5 steps): 40 to 57 s each on 16 vCPUs (AMD EPYC), summing to 2.4 min.", "r²SCAN single point, 5 runs: from 32 s (12 atoms, 900 k-points) to 66 s (24 atoms, 90 k-points, cell with vacuum) on 16 vCPUs (AMD EPYC), summing to 4.2 min.", "Together these used 4.0 vCPU-hours.", "These runs were for 4 cuts of its faces together."]}}